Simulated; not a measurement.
{"formula": "Zr2Rh", "space_group": "I4/mmm", "property": "electric field gradients and quadrupole couplings", "method": {"name": "r²SCAN", "program": "dft", "known_error": "In our tests on 74 crystals, 83 quadrupole couplings of various elements lay typically 10% from the measured ones, and within 25% four times in five, though small ones can be far off."}, "notes": ["The gradients are for atoms at rest. Vzz is the tensor's principal value of largest size. A coupling is the size of eQVzz/h, for the isotope's tabulated quadrupole moment Q (Stone, IAEA, INDC(NDS)-0833, 2021)."], "caution": "Some of these results are doubtful; see the notes after them.", "structure": {"cell": {"a": 3.302, "c": 10.598}, "sites": [["Zr", "4e", 0, 0, 0.3457], ["Rh", "2a", 0, 0, 0]], "relaxed_in": "r²SCAN", "starting_structure": "a calculated one from the Alexandria database"}, "values": {"sites": {"Zr": {"Vzz_1e21_V_per_m2": 3.04, "asymmetry": 0.0, "Vzz_axis": "along c", "isotope": "91Zr", "quadrupole_coupling_size_MHz": 12.9, "highest_NQR_line_MHz": 3.88}, "Rh": {"Vzz_1e21_V_per_m2": -2.47, "asymmetry": 0.0}}}, "ground_state": {"method": "r²SCAN", "program": "dft", "energy_above_hull_meV_per_atom": 0, "magnetic_order": "none"}, "notes_on_the_results": {"notes": ["At Rh, a coarser mesh of k-points may change the gradient by up to a quarter, or by 0.04 × 10²¹ V/m² where it is small."]}, "run_times": {"this_property": ["r²SCAN single point with electric field gradients (3 atoms, 18,432 k-points): 11 s on 16 vCPUs (AMD EPYC).", "r²SCAN single point with electric field gradients (3 atoms, 7,776 k-points): 14 s on 4 vCPUs (AMD EPYC).", "Together these used 3.9 vCPU-minutes."]}}